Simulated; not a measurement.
{"formula": "CsGdNiO3", "space_group": "Cmcm", "property": "effective masses", "method": {"name": "r²SCAN+U without spin–orbit coupling or phonons, as the bare bands' conductivity masses, averaged over each edge's carriers at 300 K", "program": "The DFT code and BoltzTraP2 26.3.1"}, "notes": ["A carrier's mass is the harmonic mean over directions.", "The distance to the next band is the least at one k-point, among the states within 0.1 eV of the edge.", "The masses are averaged over magnetic domains.", "Spin–orbit coupling on its heavy atoms can change the masses markedly.", "The moments are held in their order, which a real crystal may have lost at 300 K. Another order, even of nearly the same energy, can halve or double a heavy mass.", "These masses can depend strongly on the U, and with the same U two codes differed by a quarter in one of our tests. Real carriers in such a crystal may hop as small polarons, which are left out.", "The remaining notes are on the crystal's structure and ground state.", "In our tests on oxides, the gap in r²SCAN with a U missed measured ones by 0.5 eV on average, and was about as often too wide as too narrow.", "r²SCAN+U can choose the wrong magnetic order, or give one to a crystal that really has none."], "caution": "Some of these results are doubtful; see the notes after them.", "structure": {"cell": {"a": 3.566, "b": 13.34, "c": 9.311}, "sites": [["Cs", "4c", 0, 0.2798, 0.25], ["Gd", "4a", 0, 0, 0], ["Ni", "4c", 0, 0.5568, 0.25], ["O", "4c", 0, 0.9775, 0.25], ["O", "8f", 0, 0.3958, 0.5551]], "relaxed_in": "r²SCAN+U (U = 2.4 eV on Ni)", "starting_structure": "a calculated one from the Open Quantum Materials Database"}, "values": {"electron_mass_mₑ": 6.3, "electron_masses_by_direction_mₑ": {"along a": 2.7, "along b": 11, "along c": 50}, "electron_density_of_states_mass_mₑ": 7.0, "effective_density_of_conduction_states_at_300_K_per_cm3": 4.6e+20, "distance_to_the_next_conduction_band_of_its_spin_eV": 0.0, "hole_mass_mₑ": 5.7, "hole_masses_by_direction_mₑ": {"along c": 3.3, "along a": 5.1, "along b": 30}, "hole_density_of_states_mass_mₑ": 8.4, "effective_density_of_valence_states_at_300_K_per_cm3": 6.1e+20, "distance_to_the_next_valence_band_of_its_spin_eV": 0.0}, "ground_state": {"method": "r²SCAN+U", "program": "dft", "energy_above_hull_meV_per_atom": 97, "magnetic_order": "antiferromagnetic"}, "notes_on_the_results": {"notes": ["The magnetic cell is twice as large as the crystal's primitive cell. That folds the bands, so the next band can be the same one, brought from another wavevector.", "The remaining notes are on the crystal's structure and ground state.", "In rougher runs, whose k-points may differ, another magnetic order lies only 2.8 meV per Gd or Ni atom above the one that is given, and has a gap in r²SCAN+U that is about 0.6 eV narrower."], "on_the_method": {"known_error": "We have no test on magnets or on bands as narrow as its electrons' and holes', whose masses depend strongly on the functional and the U, and whose real carriers often hop as small polarons."}}, "run_times": {"this_property": ["r²SCAN+U single point with band energies, 5 runs (24 atoms, 96 k-points, spin-polarised): from 40 s (bands at 74 k-points) to 4.1 min (bands at 301 k-points) on 16 vCPUs, summing to 12 min.", "BoltzTraP2, band interpolation and Boltzmann transport (24 atoms, 20 bands, 612 irreducible k-points): 13 s on 4 vCPUs (AMD EPYC).", "Together these used 3.3 vCPU-hours."]}}